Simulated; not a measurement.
{"formula": "Sr3Fe2HfO9", "space_group": "P-3m1", "property": "band gap", "method": {"name": "HSE06, without phonons or spin–orbit coupling", "program": "dft", "known_error": "In our tests HSE06 and r²SCAN disagreed on which magnets are half-metals, as on Co₂MnSi and Co₂FeSi, and we have no test of one spin's gap against measurement."}, "notes": ["Those differ slightly, which adds to the error of any difference between the runs, and can by itself fail a check.", "HSE06 exaggerates a metal's splitting of the spins, and can make a half-metal of one that really has no such gap, or no moments.", "The calculation keeps the crystal's symmetry, so it could miss a gap that needs orbitals or charges to order, or atoms to pair.", "The remaining notes are on the crystal's structure and ground state.", "r²SCAN+U can choose the wrong magnetic order, or give one to a crystal that really has none."], "caution": "The crystal's structure or ground state is in some doubt; see the notes after the results.", "values": {"band_gap_eV": 0.0, "gap_of_one_spin_eV": 2.55, "sizes_of_the_largest_moments_within_atomic_spheres_μB": {"Fe": 3.52}}, "structure": {"cell": {"a": 5.564, "c": 6.826}, "sites": [["Sr", "1a", 0, 0, 0], ["Sr", "2d", "1/3", "2/3", 0.3216], ["Fe", "2d", "1/3", "2/3", 0.8372], ["Hf", "1b", 0, 0, 0.5], ["O", "3e", 0.5, 0, 0], ["O", "6i", 0.1714, 0.8286, 0.6755]], "relaxed_in": "r²SCAN+U (U = 2.5 eV on Fe)", "starting_structure": "a calculated one from the Alexandria database"}, "ground_state": {"method": "r²SCAN+U", "program": "dft", "energy_above_hull_meV_per_atom": 29, "band_gap_eV": 0.0, "band_gap_with_spin_orbit_eV": 0.0, "magnetic_order": "ferromagnetic"}, "notes_on_the_results": {"notes": ["The valence and conduction bands overlap, by at least 0.47 eV.", "It is a half-metal in HSE06: the minority spin has a gap of 2.55 eV, with the Fermi level about 0.7 eV above the gap's lower edge.", "In r²SCAN+U it is a half-metal too.", "The remaining notes are on the crystal's structure and ground state.", "The Fe ions lie on a symmetry axis and, by a rough count from the net moment, may have their d level partly filled, and no run started from a Jahn–Teller distortion that alternates from ion to ion. So r²SCAN+U could have missed a gap that needs such a distortion, or an order of the orbitals or charges.", "The crystal comes out as a metal with its U, which suits insulators: a U favours moments, and an order of charges or orbitals that would open a gap can be missed."]}, "run_times": {"this_property": ["HSE06 single point with band energies (15 atoms, 100 k-points, bands at 12 k-points, spin-polarised): 55 s on 16 vCPUs (AMD EPYC).", "PBEsol+U single point, 6 runs (15 atoms, 18 k-points, spin-polarised): 7 to 15 s each on 4 vCPUs (AMD EPYC), summing to 72 s.", "PBEsol+U search for the lowest filling of the orbitals (15 atoms, 18 k-points, spin-polarised, light settings): 57 s on 4 vCPUs (AMD EPYC).", "HSE06 single point with band energies (15 atoms, 100 k-points, bands at 12 k-points, spin-polarised): 9.1 min on 16 vCPUs (AMD EPYC).", "Together these used 2.8 vCPU-hours."]}}